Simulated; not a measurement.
{"formula": "MnNi", "space_group": "P4/mmm", "property": "relaxed structure and ground state", "method": {"name": "RPBE", "program": "dft", "in_general": "The crystal is relaxed with density functional theory in a plane-wave PAW code, using RPBE, a GGA functional, with spin. DFT starts from a learned potential's guess (PET-MAD or PET-OMat) where that lies near the starting structure, and from the starting structure too where the guess goes far. A few collinear magnetic orders are tried wherever a moment survives, and the relaxation keeps the starting symmetry unless such an order lowers it. All this is at 0 K, for perfectly ordered crystals, without zero-point energy, spin–orbit coupling, a Hubbard U or long-range dispersion forces."}, "values": {"volume_Å3_per_atom": 12.18, "density_g_per_cm3": 7.74, "formation_energy_eV_per_atom": -0.209, "band_gap_eV": 0.0, "magnetic_order": "antiferromagnetic", "net_spin_moment_μB_per_formula_unit": 0.0, "largest_atomic_spin_moment_μB": 3.28}, "structure": {"cell": {"a": 2.603, "c": 3.596}, "sites": [["Mn", "1a", 0, 0, 0], ["Ni", "1d", 0.5, 0.5, 0.5]], "relaxed_in": "RPBE", "starting_structure": "a calculated one from the Open Quantum Materials Database", "before_relaxation": {"space_group": "P4/mmm", "cell": {"a": 2.703, "c": 3.289}, "sites": [["Mn", "1a", 0, 0, 0], ["Ni", "1d", 0.5, 0.5, 0.5]]}}, "notes_on_the_results": {"notes": ["Relaxed MnNi: space group P4/mmm, 2 atoms in the primitive cell, 12.18 Å³ per atom, 7.74 g/cm³", "Neighbours: Mn has 8 Ni at 2.57 Å and 4 Mn at 2.60 Å [cuboctahedron]. Ni has 8 Mn at 2.57 Å and 4 Ni at 2.60 Å [cuboctahedron].", "DFT ends in this structure both from the starting structure and from a learned potential's guess.", "Formation energy: −0.209 eV per atom, from α-Mn (space group I-43m, taken as ferrimagnetic, unlike the real metal) and ferromagnetic fcc Ni (space group Fm-3m).", "Magnetism: antiferromagnetic, with no net moment. Spins are opposed in all of the Mn–Mn pairs at 2.60 Å and in none at 3.60 Å. The spins form alternating (110) layers, 1.8 Å apart. The moments within atomic spheres, whose radii are about 0.4 of each atom's shortest bond and so grow with it, are Mn ±3.28 μB.", "This is the lowest state found from 19 collinear starts. On one structure from earlier in the search, far from the final one, rougher runs with fewer k-points give the states these energies in meV per Mn, by the share of Mn–Mn pairs that are opposed: this order (all at 2.60 Å and half at 3.14 Å), −155; all at 2.60 Å and none at 3.14 Å, −97; all at 2.60 Å and all at 3.14 Å, −76; parallel, 0. With each relaxed and with the full k-points, this state lies 213 meV per Mn below parallel spins. The list leaves out further states, from +70 up.", "Band gap (RPBE): none, so it is a metal. Its electrons could fill whole bands, but these overlap the next by at least 1.71 eV. The density of states at the Fermi level, averaged over about 0.1 eV, is 0.15 per eV per atom."]}, "run_times": {"this_calculation": ["The learned potential PET-OMat, first guess at the structure, which DFT may not use (2 atoms): 12 s on 4 vCPUs (AMD EPYC).", "RPBE single point, 26 runs (spin-polarised): from 3 s (2 atoms, 320 k-points) to 12 s (8 atoms, 504 k-points, light settings) on 4 vCPUs (AMD EPYC), summing to 2.7 min.", "RPBE relaxation, 12 runs (spin-polarised): from 5 s (2 atoms, 1,296 k-points, 4 steps) to 28 s (4 atoms, 792 k-points, 10 steps) on 4 vCPUs (AMD EPYC), summing to 2.7 min.", "RPBE relaxation, 3 runs (4 atoms, spin-polarised): from 13 s (4,312 k-points, 4 steps) to 15 s (3,840 k-points, 6 steps) on 16 vCPUs, summing to 43 s.", "RPBE single point (2 atoms, 2,016 k-points, spin-polarised, light settings): 4 s on 4 vCPUs (AMD EPYC).", "RPBE single point with band energies (4 atoms, 4,312 k-points, bands at 378 k-points, spin-polarised): 16 s on 4 vCPUs (AMD EPYC).", "Together these used 35 vCPU-minutes."]}}